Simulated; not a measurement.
{"formula": "Ba2VO(PO4)2", "space_group": "C2/c", "property": "infrared spectrum", "method": {"name": "r²SCAN+U (U = 1 eV on V), from the harmonic vibrations at Γ and the Born charges, with those charges from Berry phases, and with the electronic permittivity in HSE06", "program": "dft", "known_error": "In our tests of r²SCAN on 200 measured infrared and Raman lines of 41 crystals, half of the frequencies were within 1.6% and nine in ten within 7%, soft ones worst, but no intensity was compared with a measurement; none of those tests was on a magnet."}, "notes": ["In our tests HSE06's electronic permittivity was 5% below the measured one in MnO, and 7 to 25% below PBEsol+U's in four oxides.", "By symmetry, the optical modes are 20Ag + 22Bg, seen in Raman spectra alone; and 19Au + 20Bu, seen in infrared spectra alone.", "Only a few kinds of bond are examined in naming a mode's motion, so it may also stretch others.", "The lines are at their harmonic, transverse frequencies. Stability away from Γ wasn't calculated. Intensities are areas, averaged over directions and for a mole of the formula as it's written. A relative one has the largest as 100, and is null where symmetry forbids the line. Brackets give the direction of the field that is absorbed. Only the main shares of the kinetic energy are given.", "The remaining notes are on the crystal's structure and ground state.", "A measured crystal that otherwise matches it is reported with a distortion to a lower symmetry, which the calculated one lacks.", "r²SCAN+U can choose the wrong magnetic order, or give one to a crystal that really has none.", "A U can give moments to a compound with one d electron that really has none, as it does the metal SrVO₃, and VO₂, whose ions really pair."], "caution": "The crystal's structure or ground state is in some doubt; see the notes after the results.", "structure": {"cell": {"a": 17.633, "b": 5.483, "c": 9.453, "beta": 110.28}, "sites": [["Ba", "8f", 0.1628, 0.0183, 0.3271], ["V", "4e", 0, 0.5655, 0.25], ["P", "8f", 0.1306, 0.4687, 0.5743], ["O", "4e", 0, 0.8626, 0.25], ["O", "8f", 0.0557, 0.4008, 0.4351], ["O", "8f", 0.1037, 0.4867, 0.7149], ["O", "8f", 0.1693, 0.2901, 0.0581], ["O", "8f", 0.1909, 0.2571, 0.6016]], "relaxed_in": "r²SCAN+U (U = 1 eV on V)", "starting_structure": "a measured one from the Crystallography Open Database"}, "values": {"infrared_active_lines": 39, "strongest_line_cm-1": 933, "its_intensity_km_per_mol": 2221, "total_intensity_km_per_mol": 9891, "highest_polar_longitudinal_frequency_cm-1": 1142, "lines": [{"frequency_cm-1": 40, "symmetry": "Bg", "relative_intensity": null, "raman_active": true, "kinetic_energy": "Ba 72%, O 19%"}, {"frequency_cm-1": 68, "symmetry": "Ag", "relative_intensity": null, "raman_active": true, "kinetic_energy": "Ba 90%"}, {"frequency_cm-1": 73, "symmetry": "Au (∥ b)", "relative_intensity": 0, "raman_active": false, "kinetic_energy": "Ba 83%, O 15%"}, {"frequency_cm-1": 78, "symmetry": "Bu (⊥ b)", "relative_intensity": 1, "raman_active": false, "kinetic_energy": "Ba 66%, O 25%"}, {"frequency_cm-1": 82, "symmetry": "Ag", "relative_intensity": null, "raman_active": true, "kinetic_energy": "Ba 94%"}, {"frequency_cm-1": 88, "symmetry": "Bu (⊥ b)", "relative_intensity": 2, "raman_active": false, "kinetic_energy": "O 46%, Ba 38%, P 15%"}, {"frequency_cm-1": 88, "symmetry": "Bg", "relative_intensity": null, "raman_active": true, "kinetic_energy": "Ba 69%, O 22%"}, {"frequency_cm-1": 91, "symmetry": "Au (∥ b)", "relative_intensity": 3, "raman_active": false, "kinetic_energy": "O 52%, Ba 29%, V 17%"}, {"frequency_cm-1": 95, "symmetry": "Bu (⊥ b)", "relative_intensity": 2, "raman_active": false, "kinetic_energy": "O 64%, Ba 23%"}, {"frequency_cm-1": 95, "symmetry": "Ag", "relative_intensity": null, "raman_active": true, "kinetic_energy": "Ba 69%, O 21%"}, {"frequency_cm-1": 105, "symmetry": "Bg", "relative_intensity": null, "raman_active": true, "kinetic_energy": "Ba 47%, O 42%"}, {"frequency_cm-1": 108, "symmetry": "Ag", "relative_intensity": null, "raman_active": true, "kinetic_energy": "O 65%, Ba 17%"}, {"frequency_cm-1": 116, "symmetry": "Bu (⊥ b)", "relative_intensity": 5, "raman_active": false, "kinetic_energy": "O 47%, Ba 37%"}, {"frequency_cm-1": 119, "symmetry": "Bg", "relative_intensity": null, "raman_active": true, "kinetic_energy": "Ba 58%, O 33%"}, {"frequency_cm-1": 121, "symmetry": "Au (∥ b)", "relative_intensity": 0, "raman_active": false, "kinetic_energy": "Ba 96%"}, {"frequency_cm-1": 127, "symmetry": "Ag", "relative_intensity": null, "raman_active": true, "kinetic_energy": "O 62%, P 23%"}, {"frequency_cm-1": 128, "symmetry": "Bg", "relative_intensity": null, "raman_active": true, "kinetic_energy": "O 49%, Ba 33%"}, {"frequency_cm-1": 137, "symmetry": "Au (∥ b)", "relative_intensity": 9, "raman_active": false, "kinetic_energy": "O 58%, Ba 27%"}, {"frequency_cm-1": 145, "symmetry": "Bg", "relative_intensity": null, "raman_active": true, "kinetic_energy": "O 59%, V 20%"}, {"frequency_cm-1": 149, "symmetry": "Bu (⊥ b)", "relative_intensity": 4, "raman_active": false, "kinetic_energy": "O 65%, Ba 20%"}, {"frequency_cm-1": 157, "symmetry": "Ag", "relative_intensity": null, "raman_active": true, "kinetic_energy": "O 75%"}, {"frequency_cm-1": 160, "symmetry": "Bg", "relative_intensity": null, "raman_active": true, "kinetic_energy": "O 83%"}, {"frequency_cm-1": 165, "symmetry": "Au (∥ b)", "relative_intensity": 0, "raman_active": false, "kinetic_energy": "O 80%"}, {"frequency_cm-1": 172, "symmetry": "Bu (⊥ b)", "relative_intensity": 3, "raman_active": false, "kinetic_energy": "O 78%"}, {"frequency_cm-1": 184, "symmetry": "Bg", "relative_intensity": null, "raman_active": true, "kinetic_energy": "O 87%"}, {"frequency_cm-1": 191, "symmetry": "Ag", "relative_intensity": null, "raman_active": true, "kinetic_energy": "O 75%, P 21%"}, {"frequency_cm-1": 201, "symmetry": "Au (∥ b)", "relative_intensity": 2, "raman_active": false, "kinetic_energy": "O 81%"}, {"frequency_cm-1": 204, "symmetry": "Bu (⊥ b)", "relative_intensity": 0, "raman_active": false, "kinetic_energy": "O 89%"}, {"frequency_cm-1": 214, "symmetry": "Ag", "relative_intensity": null, "raman_active": true, "kinetic_energy": "O 66%, V 17%, P 16%"}, {"frequency_cm-1": 228, "symmetry": "Bg", "relative_intensity": null, "raman_active": true, "kinetic_energy": "O 77%"}, {"frequency_cm-1": 230, "symmetry": "Bu (⊥ b)", "relative_intensity": 4, "raman_active": false, "kinetic_energy": "O 91%"}, {"frequency_cm-1": 237, "symmetry": "Au (∥ b)", "relative_intensity": 0, "raman_active": false, "kinetic_energy": "O 68%, P 25%"}, {"frequency_cm-1": 251, "symmetry": "Ag", "relative_intensity": null, "raman_active": true, "kinetic_energy": "O 82%"}, {"frequency_cm-1": 282, "symmetry": "Bg", "relative_intensity": null, "raman_active": true, "kinetic_energy": "O 69%, P 23%"}, {"frequency_cm-1": 285, "symmetry": "Au (∥ b)", "relative_intensity": 1, "raman_active": false, "kinetic_energy": "O 67%, V 26%"}, {"frequency_cm-1": 293, "symmetry": "Bu (⊥ b)", "relative_intensity": 15, "raman_active": false, "kinetic_energy": "O 67%, V 26%"}, {"frequency_cm-1": 307, "symmetry": "Bg", "relative_intensity": null, "raman_active": true, "kinetic_energy": "O 78%, V 16%"}, {"frequency_cm-1": 314, "symmetry": "Au (∥ b)", "relative_intensity": 0, "raman_active": false, "kinetic_energy": "O 83%"}, {"frequency_cm-1": 337, "symmetry": "Ag", "relative_intensity": null, "raman_active": true, "kinetic_energy": "O 83%"}, {"frequency_cm-1": 347, "symmetry": "Bu (⊥ b)", "relative_intensity": 21, "raman_active": false, "kinetic_energy": "O 67%, V 33%"}, {"frequency_cm-1": 359, "symmetry": "Bg", "relative_intensity": null, "raman_active": true, "kinetic_energy": "O 50%, V 47%"}, {"frequency_cm-1": 362, "symmetry": "Bg", "relative_intensity": null, "raman_active": true, "kinetic_energy": "O 67%, V 32%"}, {"frequency_cm-1": 403, "symmetry": "Bu (⊥ b)", "relative_intensity": 9, "raman_active": false, "kinetic_energy": "O 79%, V 19%"}, {"frequency_cm-1": 420, "symmetry": "Au (∥ b)", "relative_intensity": 0, "raman_active": false, "kinetic_energy": "O 99%"}, {"frequency_cm-1": 434, "symmetry": "Bg", "relative_intensity": null, "raman_active": true, "kinetic_energy": "O 97%"}, {"frequency_cm-1": 443, "symmetry": "Bu (⊥ b)", "relative_intensity": 18, "raman_active": false, "kinetic_energy": "O 88%"}, {"frequency_cm-1": 447, "symmetry": "Ag", "relative_intensity": null, "raman_active": true, "kinetic_energy": "O 97%"}, {"frequency_cm-1": 448, "symmetry": "Au (∥ b)", "relative_intensity": 0, "raman_active": false, "kinetic_energy": "O 91%"}, {"frequency_cm-1": 458, "symmetry": "Bg", "relative_intensity": null, "raman_active": true, "kinetic_energy": "O 84%"}, {"frequency_cm-1": 460, "symmetry": "Ag", "relative_intensity": null, "raman_active": true, "kinetic_energy": "O 88%"}, {"frequency_cm-1": 485, "symmetry": "Bu (⊥ b)", "relative_intensity": 14, "raman_active": false, "kinetic_energy": "O 63%, V 33%"}, {"frequency_cm-1": 528, "symmetry": "Bu (⊥ b)", "relative_intensity": 5, "raman_active": false, "kinetic_energy": "O 73%, P 27%"}, {"frequency_cm-1": 530, "symmetry": "Au (∥ b)", "relative_intensity": 3, "raman_active": false, "kinetic_energy": "O 73%, P 27%"}, {"frequency_cm-1": 536, "symmetry": "Ag", "relative_intensity": null, "raman_active": true, "kinetic_energy": "O 79%, P 20%"}, {"frequency_cm-1": 538, "symmetry": "Bg", "relative_intensity": null, "raman_active": true, "kinetic_energy": "O 76%, P 23%"}, {"frequency_cm-1": 569, "symmetry": "Ag", "relative_intensity": null, "raman_active": true, "kinetic_energy": "O 68%, P 31%"}, {"frequency_cm-1": 572, "symmetry": "Au (∥ b)", "relative_intensity": 2, "raman_active": false, "kinetic_energy": "O 81%, P 19%"}, {"frequency_cm-1": 579, "symmetry": "Bu (⊥ b)", "relative_intensity": 8, "raman_active": false, "kinetic_energy": "O 67%, P 26%"}, {"frequency_cm-1": 595, "symmetry": "Bg", "relative_intensity": null, "raman_active": true, "kinetic_energy": "O 73%, P 18%"}, {"frequency_cm-1": 630, "symmetry": "Ag", "relative_intensity": null, "raman_active": true, "kinetic_energy": "O 75%, P 24%"}, {"frequency_cm-1": 647, "symmetry": "Bu (⊥ b)", "relative_intensity": 3, "raman_active": false, "kinetic_energy": "O 62%, P 27%"}, {"frequency_cm-1": 648, "symmetry": "Au (∥ b)", "relative_intensity": 6, "raman_active": false, "kinetic_energy": "O 71%, P 27%"}, {"frequency_cm-1": 674, "symmetry": "Bg", "relative_intensity": null, "raman_active": true, "kinetic_energy": "O 61%, P 22%, V 16%"}, {"frequency_cm-1": 932, "symmetry": "Au (∥ b)", "relative_intensity": 19, "raman_active": false, "kinetic_energy": "O 74%, V 24%"}, {"frequency_cm-1": 933, "symmetry": "Bu (⊥ b)", "relative_intensity": 100, "raman_active": false, "kinetic_energy": "O 66%, P 34%", "motion": "stretches P–O"}, {"frequency_cm-1": 936, "symmetry": "Ag", "relative_intensity": null, "raman_active": true, "kinetic_energy": "O 73%, V 24%"}, {"frequency_cm-1": 942, "symmetry": "Ag", "relative_intensity": null, "raman_active": true, "kinetic_energy": "O 65%, P 34%", "motion": "stretches P–O"}, {"frequency_cm-1": 958, "symmetry": "Bg", "relative_intensity": null, "raman_active": true, "kinetic_energy": "O 69%, P 31%", "motion": "stretches P–O"}, {"frequency_cm-1": 959, "symmetry": "Au (∥ b)", "relative_intensity": 1, "raman_active": false, "kinetic_energy": "O 96%", "motion": "stretches P–O"}, {"frequency_cm-1": 961, "symmetry": "Bg", "relative_intensity": null, "raman_active": true, "kinetic_energy": "O 86%", "motion": "stretches P–O"}, {"frequency_cm-1": 967, "symmetry": "Bu (⊥ b)", "relative_intensity": 46, "raman_active": false, "kinetic_energy": "O 90%", "motion": "stretches P–O"}, {"frequency_cm-1": 973, "symmetry": "Ag", "relative_intensity": null, "raman_active": true, "kinetic_energy": "O 99%", "motion": "stretches P–O"}, {"frequency_cm-1": 1014, "symmetry": "Bu (⊥ b)", "relative_intensity": 67, "raman_active": false, "kinetic_energy": "O 63%, P 37%", "motion": "stretches P–O"}, {"frequency_cm-1": 1017, "symmetry": "Au (∥ b)", "relative_intensity": 8, "raman_active": false, "kinetic_energy": "O 60%, P 40%", "motion": "stretches P–O"}, {"frequency_cm-1": 1031, "symmetry": "Bg", "relative_intensity": null, "raman_active": true, "kinetic_energy": "O 60%, P 40%", "motion": "stretches P–O"}, {"frequency_cm-1": 1070, "symmetry": "Ag", "relative_intensity": null, "raman_active": true, "kinetic_energy": "O 57%, P 43%", "motion": "stretches P–O"}, {"frequency_cm-1": 1080, "symmetry": "Au (∥ b)", "relative_intensity": 58, "raman_active": false, "kinetic_energy": "O 56%, P 43%", "motion": "stretches P–O"}, {"frequency_cm-1": 1087, "symmetry": "Bu (⊥ b)", "relative_intensity": 5, "raman_active": false, "kinetic_energy": "O 56%, P 44%", "motion": "stretches P–O"}, {"frequency_cm-1": 1093, "symmetry": "Au (∥ b)", "relative_intensity": 0, "raman_active": false, "kinetic_energy": "O 65%, P 35%", "motion": "stretches P–O"}, {"frequency_cm-1": 1096, "symmetry": "Bg", "relative_intensity": null, "raman_active": true, "kinetic_energy": "O 56%, P 44%", "motion": "stretches P–O"}, {"frequency_cm-1": 1111, "symmetry": "Ag", "relative_intensity": null, "raman_active": true, "kinetic_energy": "O 59%, P 41%", "motion": "stretches P–O"}]}, "ground_state": {"method": "r²SCAN+U", "program": "dft", "energy_above_hull_meV_per_atom": 0, "magnetic_order": "ferromagnetic", "kind_of_order_is_decided_in_this_method": false}, "notes_on_the_results": {"notes": ["The Born charges, as means over directions and each element's atoms, are 2.72 for Ba, 3.51 for V, 3.59 for P and −1.79 for O. A line's dipole needn't follow from the mean Born charges, since their principal values run from −3.42 to −0.74 for O.", "The remaining notes are on the crystal's structure and ground state.", "The crystal's relaxation began in space group C2 with 28 atoms in the primitive cell, and ended within 0.03 Å of the higher symmetry of space group C2/c.", "The magnetic order is undecided, since the lowest states are too close to rank with confidence."]}, "run_times": {"this_property": ["r²SCAN+U finite-difference Γ-point phonons with their ground state (28 atoms, 36 k-points, spin-polarised): 30 min on 16 vCPUs (AMD EPYC).", "r²SCAN+U single point with Berry-phase polarisation, 43 runs (28 atoms, 108 k-points, spin-polarised): 3.6 to 8.9 min each on 16 vCPUs (AMD EPYC), summing to 3.6 h.", "HSE06 single point (28 atoms, 10 k-points, spin-polarised): 3.2 min on 16 vCPUs (AMD EPYC).", "HSE06 DFPT permittivity and Born charges with their ground state (28 atoms, 10 k-points, spin-polarised): 16 min on 32 vCPUs (AMD EPYC).", "Together these used 75 vCPU-hours."]}}